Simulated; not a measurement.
{"formula": "TiCu2Ga3", "space_group": "Cmmm", "property": "relaxed structure and formation energy", "method": {"name": "r²SCAN", "program": "dft", "known_error": "On alloys and other crystals with few anions or none in our tests, it missed measured formation enthalpies by 0.05 eV per atom and volumes by 1.5% on average. Its competing phases and elements may have used any of our builds. Put on one zero, their energies agreed within 0.13 meV per atom in nine of ten, but about one magnetic run in fifty ended in another state."}, "notes": ["A learned potential took the relaxation's first steps, and DFT finished it. No distortion of lower symmetry was looked for, except any that an order of spins or orbitals brings, so the crystal may be unstable against one.", "The hull is built from a list of measured and predicted phases of these elements, in the same method. Most of those were relaxed by a learned potential and then loosely by DFT, which in a few left the potential's cell as it was.", "In our tests the cohesive energies of 22 transition metals missed by 0.4 eV per atom on average, and a compound carries its elements' errors in proportion.", "The states at the Fermi level are averaged over about 0.1 eV.", "A label such as Ga1 counts that element's sites, in the structure's order.", "The formation energy is relative to ω-Ti (lower in r²SCAN than its usual form), fcc Cu and α-Ga.", "Our list of phases has no other structure of this formula, so none was compared."], "values": {"formation_energy_eV_per_atom": -0.245, "energy_above_hull_meV_per_atom": 66, "cohesive_energy_eV_per_atom": 3.74, "band_gap_eV": 0.0, "states_at_fermi_level_per_eV_per_atom": 0.38, "unenhanced_sommerfeld_coefficient_mJ_per_K2_per_mol_of_atoms": 0.89, "density_g_per_cm3": 7.59, "volume_Å3_per_atom": 14.01, "magnetic_order": "none", "dimensions_of_bonding": 3, "is_polar": false, "nearest_neighbours_Å": {"Cu–Cu": 2.52, "Cu–Ga": 2.6, "Ti–Ga": 2.68}, "neighbours": {"Ti": "8 Ga (4 at 2.68 and 4 at 2.72 Å) and 4 Cu at 2.83 Å [cuboctahedron]", "Cu": "2 Cu at 2.52 Å, 8 Ga (2 at 2.60, 4 at 2.69 and 2 at 2.82 Å) and 2 Ti at 2.83 Å [cuboctahedron]", "Ga1": "4 Ti at 2.68 Å, 4 Ga at 2.73 Å and 4 Cu at 2.82 Å [cuboctahedron]", "Ga2": "6 Cu (2 at 2.60 and 4 at 2.69 Å), 4 Ga (2 at 2.71 and 2 at 2.73 Å) and 2 Ti at 2.72 Å [cuboctahedron]"}, "shortest_distances_of_other_pairs_Å": {"Ti–Ti": 3.78}, "lowest_mixture_of_other_formulas": [{"formula": "Ti2CuGa5", "space_group": "P4/mmm", "share_of_atoms": 0.513, "formation_energy_eV_per_atom": -0.41, "structure_is_from": "our own calculations"}, {"formula": "Cu9Ga4", "space_group": "P-43m", "share_of_atoms": 0.333, "formation_energy_eV_per_atom": -0.118, "structure_is_from": "the Materials Project"}, {"formula": "TiCuGa2", "space_group": "P4/mmm", "share_of_atoms": 0.154, "formation_energy_eV_per_atom": -0.4, "structure_is_from": "OQMD"}], "energy_above_that_mixture_meV_per_atom": 66}, "structure": {"cell": {"a": 3.811, "b": 11.663, "c": 3.783}, "sites": [["Ti", "2a", 0, 0, 0], ["Cu", "4i", 0, 0.3205, 0], ["Ga", "2c", 0.5, 0, 0.5], ["Ga", "4j", 0, 0.1675, 0.5]], "relaxed_in": "r²SCAN", "before_relaxation": {"source": "a calculated one from the Alexandria database", "space_group": "Cmmm", "cell": {"a": 3.855, "b": 11.849, "c": 3.81}, "sites": [["Ti", "2a", 0, 0, 0], ["Cu", "4i", 0, 0.3215, 0], ["Ga", "2c", 0.5, 0, 0.5], ["Ga", "4j", 0, 0.1671, 0.5]]}}, "notes_on_the_results": {"notes": ["No lower state came from starting with parallel or opposed spins."]}, "run_times": {"relaxation_and_ground_state": ["The learned potential PET-MAD, first guess at the structure, which DFT may not use (6 atoms): 22 s on 4 vCPUs (Intel Xeon).", "r²SCAN single point, 10 runs: from 7 s (6 atoms, 378 k-points, light settings) to 28 s (12 atoms, 200 k-points, spin-polarised, light settings) on 4 vCPUs (AMD EPYC), summing to 2.5 min.", "r²SCAN single point, 2 runs (12 atoms, spin-polarised, light settings): 10 s (200 k-points) and 12 s (270 k-points) on 16 vCPUs (AMD EPYC).", "r²SCAN relaxation (6 atoms, 480 k-points, 6 steps): 21 s on 4 vCPUs (AMD EPYC).", "r²SCAN relaxation (6 atoms, 972 k-points, 5 steps): 11 s on 16 vCPUs (AMD EPYC).", "r²SCAN single point with band energies (6 atoms, 540 k-points, bands at 375 k-points): 7 s on 16 vCPUs (AMD EPYC).", "Together these used 23 vCPU-minutes."]}}